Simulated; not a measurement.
{"material": "amorphous Si₇₂Y₂₈ oxynitride with 48% N", "nominal_atomic_percent": {"N": 28.8, "O": 31.2, "Si": 28.8, "Y": 11.2}, "how_its_cells_were_made": "The learned potential PET-MAD-S 1.6 cooled 6 melts of about 102 atoms (starting temperature 3700 to 4100 K) at 82 to 90 K/ps, with its pressure corrected to DFT's, to 45% of their starting temperature, and then to 300 K in a few ps. VASP, in r²SCAN+rVV10 without spin, then relaxed each glass's atoms and volume at 0 K. Springs kept the hot anions from pairing. So fast a quench leaves more disorder than a real glass has, and the composition may really crystallise or unmix.", "cells": 6, "density": {"method": "The volume that VASP's r²SCAN+rVV10 gave after the learned potential's quench.", "known_error": "It was 4% from the measured density (root mean square) in 45 oxide glasses and dense films.", "g_per_cm3": 3.62}, "thermal_conductivity": {"method": "Calculated by the harmonic theory of Allen and Feldman, in r²SCAN+rVV10 without spin, by our plane-wave PAW DFT code. That relaxed each cell's atoms again at its volume, to 0.003 eV/Å, and found its force constants by perturbation theory, at 500 eV and Γ. They were interpolated to 4×4×4 wavevectors, with the long-ranged forces of the Born charges. A mode's diffusivity sums its couplings to the others by the heat flux, and we gave that sum's delta function a Gaussian's standard deviation of 1.4 to 1.5 meV, which is four spacings of the lower half of the modes. The modes have Bose–Einstein statistics, and the structure is frozen at every temperature. Anharmonicity, the long free paths of sound waves, any electrons' heat and a film's interfaces are left out.", "known_error": "It usually reads low, and it failed its check on films. For about 55 bulk oxide glasses at room temperature, it gave a median 0.8 of the measured value, and 0.65 to 1.1 for eight in ten. About a quarter of those were measured as diffusivities, which we multiplied by our own heat capacities. For 19 oxide and nitride films the median was 0.8 too, but that range was 0.5 to 1.6, and it predicted the changes between one laboratory's films no better than assuming none. In–Zn and In–Ga–Zn oxides read 0.45 to 0.75, and no oxide of Hf or Zr could be checked. Other temperatures are nearly unchecked, and the cold values can be much lower still, as Si₃N₄'s was at 100 K.", "numerical_tests": "In tests on three to fourteen oxide cells each, other k-points, a higher cutoff or HSE06 moved the value at 300 K by under 2%. Twice the atoms moved Al₂O₃'s by 2%, and SiO₂'s by −1 ± 8%. VASP's force constants, with our own sum, agreed within 3% in two cells.", "at_300_k_w_per_m_k": 0.879, "its_standard_error_over_the_cells": 0.02, "by_cell_at_300_k_w_per_m_k": {"1": 0.914, "2": 0.847, "3": 0.843, "4": 0.944, "5": 0.883, "6": 0.844}, "thermal_diffusivity_at_300_k_mm2_per_s": 0.423, "by_temperature_w_per_m_k": {"100 K": 0.393, "150 K": 0.573, "200 K": 0.706, "250 K": 0.805, "300 K": 0.879, "400 K": 0.98, "500 K": 1.04, "600 K": 1.08}}, "minimum_thermal_conductivity": {"method": "Cahill and Pohl's formula, for comparison, with the speeds of sound from Voigt's averages of VASP's r²SCAN+rVV10 elastic constants. For those a learned potential proposed how the ions follow a strain.", "known_error": "For about 75 oxides and nitrides, the value at 300 K was a median 1.0 times the measured one, and 0.7 to 1.6 for eight in ten. Such cells' Young's moduli average about a fifth under the measured ones, so the speeds are probably a tenth low.", "longitudinal_and_transverse_speeds_km_per_s": [7.05, 3.93], "at_300_k_w_per_m_k": 1.2, "at_high_temperature_w_per_m_k": 1.5}, "thermodynamics": {"method": "Our harmonic sums over the same r²SCAN+rVV10 modes of our DFT code, at constant volume.", "known_error": "They weren't checked against measurements. They leave out anharmonicity, expansion, the glass transition and the configurational entropy.", "heat_capacity_j_per_g_k": {"100 K": 0.195, "150 K": 0.315, "200 K": 0.419, "250 K": 0.505, "300 K": 0.575, "400 K": 0.679, "500 K": 0.746, "600 K": 0.791}, "vibrational_entropy_at_300_k_j_per_k_and_mole_of_atoms": 14.2, "zero_point_energy_mev_per_atom": 96.1}, "vibrations": {"method": "Our sums over the same harmonic r²SCAN+rVV10 modes and Allen–Feldman diffusivities of our DFT code, with the cells pooled. A participation ratio is 1 where all atoms share a mode's energy equally.", "known_error": "They weren't checked against measurements. In four cells of various glasses, VASP's wavenumbers agreed within about 5 cm⁻¹ (root mean square). So small a cell describes the lowest band poorly, and overstates a localised mode's participation ratio.", "columns": ["per cent of the modes", "their mean diffusivity in mm²/s", "per cent of the conductivity at 300 K", "their mean participation ratio at Γ", "per cent of the infrared intensity at Γ, by the Born charges of every cell"], "by_wavenumber_per_cm": {"0 to 100": [4.5, 0.819, 13.9, 0.16, 0.6], "100 to 200": [12.7, 0.541, 25.0, 0.28, 2.8], "200 to 300": [13.1, 0.466, 20.7, 0.43, 4.0], "300 to 400": [12.9, 0.406, 15.7, 0.45, 5.1], "400 to 500": [12.1, 0.355, 11.3, 0.42, 9.4], "500 to 600": [8.5, 0.296, 5.6, 0.38, 7.5], "600 to 700": [6.3, 0.222, 2.5, 0.29, 5.8], "700 to 800": [6.6, 0.177, 1.7, 0.24, 11.3], "800 to 900": [7.6, 0.175, 1.4, 0.19, 19.3], "900 to 1000": [6.9, 0.211, 1.2, 0.18, 17.6], "1000 to 1100": [5.5, 0.215, 0.8, 0.13, 10.1], "1100 to 1200": [2.9, 0.156, 0.2, 0.07, 5.5], "1200 to 1300": [0.4, 0.127, 0.0, 0.03, 1.0]}}, "dielectric_response": {"method": "Perturbation theory in r²SCAN+rVV10 by our DFT code, on a shifted 2×2×2 mesh, with the ions' part from the harmonic modes at Γ. One soft mode can dominate that part in a cell, so these are medians over every cell.", "known_error": "These weren't themselves checked against measurements. In 356 oxide cells both constants were a median 2% above those of a method in VASP, whose static constant erred by about 25% against measured oxides. That one was 1.6 to 1.8 times too high for five of nine films with much La or Zr, and only 0.4 to 0.6 of the four highest measured constants, those of Nb₂O₅, SrTa₂O₆, LaLuO₃ and a bismuth borate.", "electronic_dielectric_constant": 3.67, "static_dielectric_constant": 10.7, "mean_born_charges_e": {"N": -2.41, "O": -2.07, "Si": 3.21, "Y": 3.71}}, "run_times": ["r²SCAN+rVV10 relaxation, perturbation theory with a field and Allen–Feldman sums in our DFT code, 6 runs (100 to 105 atoms): 382 to 612 s each on 16 vCPUs (AMD EPYC)."]}